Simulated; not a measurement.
{"film": "amorphous Ga–Sn oxide (Ga:Sn = 1:1)", "defect": "one added H", "series": "Added H atoms in amorphous Ga–Sn oxide (Ga:Sn = 1:1), from site to site", "method": "Plane-wave PAW DFT in our DFT code, at the one k-point (¼, ¼, ¼) and at the film's own fixed lattice. r²SCAN found the structures, with the middle of a smooth cutoff at 330 eV in the searches and then at 540 eV. HSE06, DD-PBE0 and HISS are single points at those structures, at 510 eV. DD-PBE0 has 1/ε∞ = 0.279 of exact exchange, by the film's calculated ε∞, and HISS is a double range-separated hybrid. An even number of electrons was relaxed without spin, and then tested for a lower magnetic state in r²SCAN, but in the hybrids only at saddles with a narrow gap. \"HSE06, relaxed\" is no single point, but has each structure converged again in HSE06. At each charge DFT relaxed starting structures about the site, and for a full shell that stayed there a learned potential proposed more. The lowest form at the site was taken, which needn't be the lowest in the cell. Where hops were searched, it then settled, step by step, into any lower minimum that it reaches with its electrons kept, either over less than 0.2 eV or, if that minimum is no hop away, by a way no higher than its lowest hop. Values are for the settled form unless they say otherwise. H was searched throughout one sphere, of radius 3.5 Å about an O, so its forms lie at different places. At +1 it's a hydroxyl. At −1 it was searched as H⁻ on metal, and separately as a hydroxyl beside two electrons that metals trap within 4.2 Å of the H, and a level takes the lower of those in each method unless it says otherwise. That second search mostly began by drawing two metals together as the O between them made way, or by making room for a lone pair on any Sn, Sb or Ge. It had no learned potential, hops or settling, so how fast its form arises is unknown, and charge 0 wasn't started from it. A formation energy has the Fermi level at the conduction edge, counts O from ½O₂ and H from ½H₂ at rest, and has Kumagai and Oba's correction for a charge's images. A level (q/q′) is the Fermi level at which those charges tie. Levels are counted from the same method's conduction edge in the perfect cell, with its atoms at rest, so a negative one is in the gap and a positive one in the band. That edge is at Γ, from a 2×2×2 mesh. Electrons that spread over more than a quarter of the atoms are the band's, and give no value. Atoms' shares and charges, lengths and harmonic wavenumbers are r²SCAN's. A free energy adds the ideal gas and three modes for each atom that comes or goes, and no other change in the film's vibrations or edges. To see whether the glass itself had relaxed, each full shell's form was undone, with any missing O put back in the best of up to 25 holes. A form one hop away wasn't, and may include such a gain. It's the end of one of the lowest few hops, and others may end lower. A metal counts as bonded to O and to H within 2.35 and 2.2 Å for Ga and 2.6 and 2.35 Å for Sn. A bond to O is broken or made if it passes that by 0.15 Å on both sides. Coordinates are in Å from the O, the vacant site, the H or the middle of two H.", "film's_making": "The film is modelled by 6 cubic and periodic cells of 154 atoms, with no surface and no hydrogen of their own. They're fully oxidised (Ga at +3, Sn at +4), so no cation dopes them, and they have no carriers. A learned potential cooled each from a melt, at 30 K/ps from 1,900 to 700 K, at no pressure. Its cations began mixed at random, and cells so small can't show whether they would separate. r²SCAN relaxed the cells to zero pressure, though a cube keeps a shear stress, mostly of 1 to 2 GPa, and aged them: it put a vacancy (neutral, and +2) or a proton at each O, or a hydride beside each metal atom, relaxed, undid that and relaxed again, and kept forms that were over 0.04 eV lower with no O–O or metal–metal bond. A wider search can still find lower ones. A sputtered or ALD film isn't made so, and its structure may differ.", "known_errors": "A random sample of defects was repeated, across some tens of amorphous oxides of In or Sn with various other cations. At the same structures, 34 r²SCAN levels differed in VASP by 0.03 eV, and 70 formation energies by 0.05 (root mean squares; 2 and 4% of the gap). From each method's conduction edge, 136 levels lay on average 0.53 eV higher in r²SCAN than in the RPA with G₀W₀'s edge, and 0.38 higher in HSE06 (20 and 14% of G₀W₀'s gap). DD-PBE0's and HISS's differed from the RPA's by 2 and 4% of it (root mean squares), though their gaps are 19 and 23% wider. None of those was a one-electron level, or that of a hydroxyl's own search. At 16 sites in ten oxides with other cations than In, Ga and Zn, about 50% more starts were added to r²SCAN's search for a hydroxyl at −1. Fourteen kept their energy within 0.05 eV. One came out 0.09 eV higher, and one 0.74 lower, which lowers its level by about a third of r²SCAN's gap. The following tests are of the same methods in amorphous In–Ga–Zn oxides. At 34 sites r²SCAN's search was repeated with twice the effort and another seed. Of their 60 forms, 49 kept their energy within 0.05 eV. Seven came out lower, by up to 0.4 eV (about 30% of r²SCAN's gap), and four higher, by up to 0.75. Forms in five compositions were relaxed again in cells eight times as large, in r²SCAN at the lower cutoff and with no new search. Some bare vacancies then gave their electrons to the band, and fell by 0.4 to 1.5 eV (30% of r²SCAN's gap or more), so the small cell can hold forms that a film wouldn't. They were all three neutral ones whose filled level lay within 0.3 eV of the conduction edge, three of 13 from there to 0.7, and seven of nine at +1 within 0.6, but none of 13 deeper forms. With electrons kept at the defect, 39 levels moved by 0.05 eV (root mean square; 4% of that gap), and 81 formation energies by 0.06, but 20 others, in which more than five atoms move over 0.5 Å, by 0.18 (15%). Those tests were made before the hydroxyl was searched at −1. With about twice the starts its energy stayed within 0.05 eV at 17 of 24 sites, fell at six, by up to 0.3 eV (about 25% of r²SCAN's gap), and rose at one, by 0.4. A site then also starts from the whole cell's other minima, which lowered about one in eight, by a median of 0.3 eV and up to 1.2. Others may be missed by as much. In cells eight times as large, 20 forms with two electrons trapped beside one H were relaxed again too. Five of the nine whose filled level lay over r²SCAN's conduction edge or within 0.3 eV of it gave them to the band, but none of 11 deeper ones. With their electrons kept, their levels moved by 0.05 eV (root mean square; 3% of r²SCAN's gap). With the hydroxyl, 13 r²SCAN levels differed in VASP by 0.02 eV (2% of the gap), and 11 lay on average 0.57 eV over the RPA's, HSE06's 0.36 over, DD-PBE0's 0.04 under and HISS's 0.06 over (19, 12, 1 and 2% of G₀W₀'s gap). The correction for images puts its whole charge at the H, which by a model of two point charges lowers its level by about 0.02 eV.", "lab_check": "Nothing that this method gives for defects in this film has been checked against measurements. Against six measured amorphous oxides with Sn or Mg, HSE06's gaps were on average 31% too narrow, and HISS's and DD-PBE0's 12 and 15% off (root mean squares). What follows is of the same method in oxides of In, Ga and Zn alone. We found no measured thermodynamic level or formation energy of this defect in an amorphous film, so those and their trends with composition are unchecked. r²SCAN and HSE06 make H a shallow donor in crystalline ZnO, In₂O₃ and β-Ga₂O₃, as H or muonium is observed to be, while DD-PBE0 and HISS put its (+1/−1) level 0.3 eV under β-Ga₂O₃'s conduction edge. In dense amorphous InGaZnO₄ each method makes the lowest H⁺ stabler than the lowest H⁻ up to the conduction edge, in all eight cells, and in HSE06 no neutral atom was stable at any of 58 sites, as measured carriers and muons imply. A hydroxyl beside two trapped electrons, which was searched after that check, is stabler than the cell's lowest H⁺ at the edge in one of them in DD-PBE0 and HISS, and in none in r²SCAN or HSE06. With no bar set, H⁻'s filled level there (at the 50 or so sites where it stood out from the valence band) was on average 27% shallower in HSE06 than a measured state that grows with H but may be OH's, and 3 to 6% deeper in HISS and DD-PBE0. Five of hydrogen's harmonic wavenumbers in crystalline ZnO and In₂O₃ were 5.3% from measured ones in r²SCAN (root mean square, with the stretches' anharmonicity taken out), which just misses our bar of 5%. HSE06's gap of amorphous InGaZnO₄ is 21% under measured ones, and DD-PBE0's and HISS's are 8 to 9% over.", "cell": {"atoms": "Ga28 Sn28 O98", "side_Å": 12.39, "film's_density_g/cm³": 5.95}, "site": "cell 6, site 150, an O that was chosen at random, apart from its cell's others", "cell's_gap_eV": {"r²SCAN": 1.59, "HSE06": 2.6, "DD-PBE0": 3.58, "HISS": 3.54, "HSE06, relaxed": 2.68}, "calculated_static_permittivity_in_the_correction": 12.2, "charges": [{"charge": "+1", "starting_structures": "64, of which 14 went to another place or bonding", "hydrogen_is": "a hydroxyl", "hydrogen": [{"nearest_O_Å": 0.973, "next_O_Å": 2.16, "between_those_O_Å": 2.93, "nearest_O's_metals": "Ga at 2.15 Å (6 O), Sn at 2.21 Å (6 O), Sn at 2.49 Å (6 O)", "Bader_charge_e": 0.6}], "from_the_chosen_site_Å": 2.75, "film's_change": {"furthest_move": "Ga by 0.34 Å", "bonds_made": "1 Ga–O"}, "atoms_within_3.5_Å_xyz": "H 0.00 0.00 0.00; O 0.24 0.93 0.16; O -1.29 -1.02 -1.40; O 1.83 -1.03 -0.98; O -2.34 -0.02 0.81; Ga 1.55 1.22 -1.52; Sn -1.76 1.86 0.32; O 0.66 -1.00 2.46; O 0.38 0.40 -2.76; Sn 0.80 1.01 2.59; Sn 0.45 -1.66 -2.36; O -1.73 1.86 -1.72; Ga -1.48 0.32 -2.83; O -0.69 2.39 2.11; O 2.28 1.82 1.65; Sn -2.88 -1.84 -0.59", "H's_wavenumbers_cm⁻¹": [3641, 984, 756], "formation_energy_eV": {"r²SCAN": -1.15, "HSE06": -1.0, "DD-PBE0": -0.59, "HISS": -0.66, "HSE06, relaxed": -0.94}, "of_which_the_images'_correction_in_r²SCAN_eV": 0.12}, {"charge": "0", "searched_without": "any start from the hydroxyl beside trapped electrons, which with one electron may be a form too, and the lowest", "starting_structures": "2, of which 1 trapped their charge elsewhere in the film and 1 gave electrons to the conduction band", "no_form": "r²SCAN found none here, and the hybrids weren't tried."}, {"charge": "−1", "searched_as": "H⁻ on metal", "starting_structures": "43, of which 22 gave electrons to the conduction band and 5 went to another place or bonding", "hydrogen_is": "H on metal", "hydrogen": [{"nearest_O_Å": 2.35, "its_metals": "Ga at 1.59 Å (3 O), Ga at 1.70 Å (4 O)", "Bader_charge_e": -0.46}], "from_the_chosen_site_Å": 2.71, "film's_change": {"furthest_move": "O by 2.55 Å", "move_over_0.5_Å": "3 O, 1 Sn and 1 Ga", "bonds_broken": "4 Ga–O and 1 Sn–O", "bonds_made": "2 Ga–O and 1 Sn–O"}, "atoms_within_3.5_Å_xyz": "H 0.00 0.00 0.00; Ga -0.84 0.37 -1.30; Ga 1.31 -0.49 0.96; O 1.22 1.30 1.53; O 0.29 -1.97 1.55; O -1.30 -1.32 -1.82; O -1.25 0.46 2.32; O 0.28 1.27 -2.39; O 2.37 -1.32 -0.31; O -2.42 1.15 -0.58; O -2.57 -1.40 1.03; Ga 1.13 2.90 0.68; O 0.38 -3.28 -0.68; Ga 2.01 1.68 -2.19; Sn -1.28 -1.60 2.76; O -0.54 3.41 0.01", "H's_wavenumbers_cm⁻¹": [2128, 679, 666], "highest_filled_Kohn–Sham_level_with_over_8%_on_H,_where_near_or_over_the_valence_edge_eV": {"HSE06": -2.48, "DD-PBE0": -3.45, "HISS": -3.38, "HSE06, relaxed": -2.54}, "formation_energy_eV": {"r²SCAN": 1.01, "HSE06": 0.84, "DD-PBE0": 0.38, "HISS": 0.25, "HSE06, relaxed": 0.78}, "of_which_the_images'_correction_in_r²SCAN_eV": 0.05, "to_add_for_a_free_energy_eV": {"for its H, against 0.05 bar of H₂": {"100 °C": 0.33}}}, {"charge": "−1", "searched_as": "a hydroxyl beside two trapped electrons", "starting_structures": "121, of which 17 went to another place or bonding, 76 gave electrons to the conduction band and 2 trapped their charge elsewhere in the film", "hydrogen_is": "a hydroxyl", "hydrogen": [{"nearest_O_Å": 1.015, "next_O_Å": 1.5, "between_those_O_Å": 2.45, "nearest_O's_metals": "Sn at 2.05 Å (6 O), Sn at 2.15 Å (6 O)", "Bader_charge_e": 0.64}], "trapped_electrons": {"of_the_highest_filled_level": "Sn with 5 O has 15% (and gains 0.64 e), Sn with 4 O has 11% (and gains 0.59 e)", "closest_of_those_metals": "Sn–Sn at 2.80 Å, against 3.45 in the perfect film"}, "from_the_chosen_site_Å": 3.19, "film's_change": {"furthest_move": "O by 2.29 Å", "move_over_0.5_Å": "4 O, 1 Sn and 1 Ga", "bonds_broken": "1 Ga–O and 5 Sn–O", "bonds_made": "2 Ga–O and 2 Sn–O"}, "atoms_within_3.5_Å_xyz": "H 0.00 0.00 0.00; O 0.08 -0.36 -0.95; O 0.52 0.46 1.32; O -1.54 2.03 0.13; Sn 2.12 -1.05 -0.99; O 1.55 -2.03 0.83; Sn 0.32 -1.29 2.35; O 1.38 2.27 -0.58; Ga -0.34 2.31 -1.40; Sn -1.43 -0.73 -2.28; Sn -0.99 1.78 2.07; Ga 2.24 1.61 0.99; O -1.52 -0.18 2.54; O -0.91 -2.92 0.82; O 3.20 0.23 0.10; O -1.41 1.32 -2.63; O -3.13 -0.08 -1.34; O 2.40 0.26 -2.51", "H's_wavenumbers_cm⁻¹": [2737, 1160, 1003], "trapped_electrons'_Kohn–Sham_level_eV": {"r²SCAN": -0.85, "HSE06": -1.57, "DD-PBE0": -2.48, "HISS": -2.26, "HSE06, relaxed": -1.64}, "formation_energy_eV": {"r²SCAN": -0.15, "HSE06": -0.32, "DD-PBE0": -0.73, "HISS": -0.68, "HSE06, relaxed": -0.36}, "of_which_the_images'_correction_in_r²SCAN_eV": 0.08, "relaxed_at_+1,_in_r²SCAN_at_the_lower_cutoff": {"over_the_form_given_at_+1_eV": 0.19, "film's_furthest_atom_from_its_first_place_Å": 2.22}}], "level_(+1/−1)_from_the_conduction_edge_eV": {"r²SCAN": 0.5, "HSE06": 0.34, "DD-PBE0": -0.07, "HISS": -0.01, "HSE06, relaxed": 0.29}, "that_level_with_each_form_at_−1_eV": {"searched as H⁻ on metal": {"r²SCAN": 1.08, "HSE06": 0.92, "DD-PBE0": 0.49, "HISS": 0.46, "HSE06, relaxed": 0.86}, "searched as a hydroxyl beside two trapped electrons": {"r²SCAN": 0.5, "HSE06": 0.34, "DD-PBE0": -0.07, "HISS": -0.01, "HSE06, relaxed": 0.29}}, "stable_charge_at_the_conduction_edge,_before_any_hop": {"r²SCAN": "+1", "HSE06": "+1", "DD-PBE0": "−1", "HISS": "−1", "HSE06, relaxed": "+1"}, "those_methods_agree_on_it": false, "notes": ["In the first form at −1, the film doesn't go back once the defect is undone, but in r²SCAN stays 0.14 eV over where it began.", "In the second form at −1, the film doesn't go back once the defect is undone, but in r²SCAN stays 0.32 eV over where it began."], "note_on_the_runs": "A run of rough relaxations has up to four, with the time of all and the steps of the longest.", "run_times": ["rough r²SCAN relaxations of a search, in our DFT code, 68 runs (154 to 155 atoms): 66 to 3,703 s each on 4 vCPUs (AMD EPYC, Intel Xeon).", "relaxations with a learned potential, and not DFT, 2 runs (155 atoms): 6 s each on one shared H100.", "r²SCAN relaxation and single point, in our DFT code, 6 runs (154 to 155 atoms): 183 to 287 s each on 8 vCPUs (Intel Xeon).", "single points in HSE06, DD-PBE0, HISS, with the search for lower states, in our DFT code, 4 runs (154 to 155 atoms): 745 to 1,060 s each on 16 vCPUs (AMD EPYC, Intel Xeon).", "HSE06 relaxation and single point, in our DFT code, 4 runs (154 to 155 atoms): 383 to 682 s each on 16 vCPUs (AMD EPYC, Intel Xeon).", "r²SCAN force constants by finite differences, in our DFT code, 3 runs (155 atoms): 188 to 881 s each on 8 vCPUs (AMD EPYC, Intel Xeon).", "the molecule H₂ in each method, in our DFT code (2 atoms): 52 s on one H200.", "single points in r²SCAN, HSE06, DD-PBE0, HISS, with the search for lower states, in our DFT code (154 atoms): 6,032 s on 32 vCPUs (Intel Xeon).", "single points in HSE06, with the search for lower states, in our DFT code (154 atoms): 32 s on one H100."]}